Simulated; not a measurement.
{"formula": "Ca2RuIrO6", "space_group": "C2/m", "property": "band gap and magnetic moments under pressure", "method": {"name": "r²SCAN, from cells of slightly less and more volume with the shape and atoms relaxed, at 0 K", "program": "dft", "known_error": "In our tests of r²SCAN on nine mostly stiff crystals without moments, the gap's dE/d ln V was on average 1.0 eV from the measured one and its dE/dP 7 meV per GPa, though a soft crystal's error per GPa can be many times that, and those tests say nothing of a magnet's slopes."}, "notes": ["The slopes leave out spin–orbit coupling, which can change them.", "The remaining notes are on the crystal's structure and ground state.", "The magnetic orders were compared without spin–orbit coupling, which is strong on Ru and Ir, and can change which is lowest.", "r²SCAN can choose the wrong magnetic order, or give one to a crystal that really has none."], "caution": "Some of these results are doubtful; see the notes after them.", "values": {"gap_slope_with_pressure_meV_per_GPa": -6.4, "gap_slope_with_log_volume_eV": 1.12, "least_direct_gap_slope_with_log_volume_eV": 0.48, "log_moment_slope_with_log_volume": 0.68, "hydrostatic_bulk_modulus_GPa": 174}, "structure": {"cell": {"a": 9.762, "b": 3.158, "c": 7.287, "beta": 90.13}, "sites": [["Ca", "4i", 0.249, 0, 0.7519], ["Ru", "2a", 0, 0, 0], ["Ir", "2c", 0, 0, 0.5], ["O", "4i", 0.0743, 0, 0.2486], ["O", "4i", 0.3736, 0, 0.4517], ["O", "4i", 0.3732, 0, 0.052]], "relaxed_in": "r²SCAN", "starting_structure": "a calculated one, made by putting other elements into a structure from the Materials Project or the Crystallography Open Database and relaxing it with the learned potential PET-OMat"}, "ground_state": {"method": "r²SCAN", "program": "dft", "energy_above_hull_meV_per_atom": 6, "band_gap_eV": 0.16, "band_gap_with_spin_orbit_eV": 0.16, "magnetic_order": "antiferromagnetic"}, "notes_on_the_results": {"notes": ["With 1% less and more volume (steps of 0.01 in ln V), and the shape and atoms relaxed, in the same magnetic order, the pressure changes by +1.78 and −1.70 GPa, which is a bulk modulus of 174 GPa. Each 1% of volume changes a by 0.50%, b by 0.26% and c by 0.24%, and the angles too.", "The r²SCAN gap changes by −11 meV when squeezed and by +11 meV when stretched, so dE/d ln V is 1.12 eV and dE/dP is −6.4 meV per GPa.", "The least direct gap changes by −5 meV when squeezed and by +5 meV when stretched, so its dE/d ln V is 0.48 eV and its dE/dP is −2.7 meV per GPa.", "The integral of the spin density's size, which is 0.24 μB per atom, changes by −0.68% when squeezed and by +0.69% when stretched, so d ln m/d ln V is 0.68.", "A slope of under 1 eV in the volume is within the method's error, so even its sign is unsure.", "The remaining notes are on the crystal's structure and ground state.", "In its magnetic order, a distortion strains the crystal by up to 0.5% and shifts atoms by up to 0.02 Å, which is averaged out in the structure that is given.", "Without a U, the gap in r²SCAN of a compound with moments on an open d shell can be several times too narrow."]}, "run_times": {"this_property": ["r²SCAN relaxation in a fixed cell, 9 runs (20 atoms, 180 k-points, spin-polarised): from 17 s (1 step) to 46 s (5 steps) on 16 vCPUs (AMD EPYC), summing to 5.0 min.", "r²SCAN single point with band energies, 3 runs (20 atoms, 180 k-points, bands at 277 k-points, spin-polarised): 32 to 34 s each on 16 vCPUs (AMD EPYC), summing to 99 s.", "Together these used 1.8 vCPU-hours."]}}